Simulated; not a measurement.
{"formula": "MnInF6", "space_group": "P-1", "property": "magnetic ground state among collinear orders", "method": {"name": "r²SCAN+U (U = 1.7 eV on Mn)", "program": "dft", "known_error": "On oxides and halides with a U in our tests, it told rightly whether a magnet has a net moment or is an antiferromagnet in 158 of 184, missed measured ordered moments by 0.3 μB on average, and gave an order to 10 of 11 that really have none. Its competing phases and elements may have used any of our builds. Put on one zero, their energies agreed within 0.13 meV per atom in nine of ten, but about one magnetic run in fifty ended in another state."}, "notes": ["The moments are spins alone, and a site's is that within a sphere whose radius is about 0.4 of its atom's shortest bond.", "A label such as F3 counts that element's sites, in the structure's order.", "In our tests on five chlorides and bromides, the gap in r²SCAN with a U was up to 1.5 eV too narrow. We have tested no fluoride, whose gap may be several eV too narrow."], "caution": "Some of these results are doubtful; see the notes after them.", "values": {"magnetic_order": "ferromagnetic", "kind_of_order_is_decided_in_this_method": false, "net_moment_μB_per_formula_unit": 4.0, "magnetisation_T": 0.43, "site_moments_μB": {"Mn": 3.32, "F3": 0.05}, "list_of_orders": [{"order": "parallel spins", "energy_meV_per_magnetic_atom": 0}, {"order": "spins opposed in all of the Mn–Mn pairs at 5.09 Å, none at 5.12 Å and all at 5.48 Å", "energy_meV_per_magnetic_atom": 0.4}, {"order": "spins opposed in none of the Mn–Mn pairs at 5.09 Å, all at 5.12 Å and none at 5.48 Å", "energy_meV_per_magnetic_atom": 0.5}, {"order": "spins opposed in all of the Mn–Mn pairs at 5.09 Å, none at 5.12 Å and none at 5.48 Å", "energy_meV_per_magnetic_atom": 1.0}]}, "structure": {"cell": {"a": 5.09, "b": 5.116, "c": 5.484, "alpha": 89.82, "beta": 62.59, "gamma": 61.94}, "sites": [["Mn", "1a", 0, 0, 0], ["In", "1g", 0, 0.5, 0.5], ["F", "2i", 0.124, 0.1084, 0.2374], ["F", "2i", 0.1342, 0.2331, 0.7654], ["F", "2i", 0.5004, 0.3835, 0.251]], "relaxed_in": "r²SCAN+U (U = 1.7 eV on Mn)", "starting_structure": "a calculated one from the Alexandria database"}, "ground_state": {"method": "r²SCAN+U", "program": "dft", "energy_above_hull_meV_per_atom": 20}, "notes_on_the_results": {"notes": ["By their coarse meshes of k-points, the list's energies can be several meV off.", "The magnetic order is undecided, since the lowest states are too close to rank with confidence. One of them has opposed spins and no net moment, and the values are for another.", "This is the lowest state found from nine collinear starts. The list's distances and energies, per Mn, are from rougher runs with fewer k-points, on the structure relaxed from parallel spins. With the full k-points, and relaxed only where that promised a gain, the best other state lies 0.4 meV per Mn higher. The gap depends on the order: in r²SCAN+U and on the same k-points, another state, with opposed spins and no net moment, has a gap that is 0.25 eV wider. In the rougher runs, an opposed order at +1.0 meV per Mn has a gap in r²SCAN+U that is 0.30 eV wider than parallel spins'. The list leaves out further states, from +1.0 up.", "The electrons with a U may settle in several states, and this is the lowest that a search found in this cell."]}}